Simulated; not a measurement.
{"material": "Ruddlesden–Popper Sr₄Ti₃O₁₀ with 2 Al for Ti and 1 O vacancy in 2 formula units, in the lowest arrangement found, stress-free", "wanted": "its permittivity, soft modes and gap, as a capacitor's dielectric", "method": "Plane-wave PAW DFT in VASP 6.6.1 (a patched build, r10), at 0 K and without spin, in a neutral periodic cell, Sr₈Ti₄Al₂O₁₉. It has a cutoff of 600 eV, mostly the GW potentials, a correction for Pulay stress, and 16 k-points, moved a quarter of a step off Γ. The learned potential PET-MAD relaxed all 45 distinct arrangements of the added and missing atoms. It then searched for distortions from 219 shaken starts, and PBEsol relaxed its lowest 2 minima and went on from the lowest. The arrangements had two searches, of which the second and longer favoured symmetric ones, and replaced the first only if PBEsol put it 3 meV per formula unit lower. Each functional relaxed the atoms and the lattice itself, and went on downhill wherever a vibration at Γ was unstable, alone or with a strain, whose stiffness was taken from the learned potential. So only distortions with this cell's period were tried. Force constants are by central differences: along all 96 directions in PBEsol, and along the soft and polar ones (16 in r²SCAN+rVV10 and 17 in the LDA) in the others, with PBEsol's between the rest. Optical permittivities and Born charges are by perturbation theory, which VASP doesn't have for meta-GGAs. So each permittivity that is labelled r²SCAN+rVV10 has that functional's structure and forces, but PBEsol's optical part and Born charges on that structure. For fields of 1 MV/cm, the atoms are relaxed at fixed strain under the field's forces on their zero-field Born charges, with the symmetry that the field leaves. Gaps are on a finer mesh through Γ. A hybrid's is for the r²SCAN+rVV10 structure, as PBEsol's gap there plus the hybrid's change from it on a coarse mesh. The dielectric-dependent hybrid is PBE0 with its share of exact exchange set to 1 over PBEsol's mean optical permittivity there.", "definitions": "Permittivities are relative and at fixed strain, for one domain with classical ions at 0 K, and have no part from moving walls, hopping defects or carriers. a, b and c are the conventional axes of the ideal Ruddlesden–Popper structure, as this cell deforms them. Where it shears them, values along a, b and c are along the three perpendicular directions that lie nearest to them. A mean is a third of the trace. A numerical range is for every force constant being 0.1 eV/Å² stiffer or softer, and a permittivity is given as over a value where a direction that carries a dipole is too flat to resolve. The permittivity between two fields is the change in electric displacement over the change in field, each applied to the relaxed cell. An axis's soft mode is the lowest transverse vibration that gives at least a tenth of the ions' permittivity along it, or else the one that gives most. Where several give about a tenth, a slight change in the forces can change which that is. A negative frequency is an imaginary one. A polar distortion is one that allows a polarisation which the ions on their ideal sites wouldn't, and may be only a dopant's off-centring. Shifts are from the nearest ideal sites, less the anions' mean shift. Their polarisation has no part from the electrons, and includes that of the atoms that move around a dopant or vacancy, which isn't ferroelectricity. Space groups hold within 0.012 Å, and coordinations are Hoppe's effective ones. A cell's framework is the bonds of the cations on Ti's sites, up to 1.3 times each one's mean length. The cell counts as its phase while it keeps most of the ideal framework's bonds, gains few others, and keeps roughly its shape, so it may be tilted, distorted, or rebuilt around a dopant.", "known_errors": ["Against measurements, where the first method is judged by marks that were set beforehand. In these checks alone, a cell with any polar distortion counts as having a 1/ε of 0, since none of the measured crystals is ferroelectric.", "1/ε of titanates and KTaO₃ at room temperature, in r²SCAN+rVV10, PBEsol and the LDA: 5 values are off by a mean 46%, 61% and 32%, or with signs −43%, −61% and −12% (mark 20%). That misses. Scored again afterwards, with each polar cell's own permittivity: 5 values are off by a mean 36%, 42% and 32%, or with signs −33%, −41% and −12%.", "1/ε of rutile, titanates and BaZrO₃ under 50 K, in r²SCAN+rVV10, PBEsol and the LDA: 6 values are off by a mean 32%, 49% and 31%, or with signs −27%, −49% and −2.7% (mark 20%). That misses.", "1/ε between undoped oxides or their axes, in r²SCAN+rVV10, PBEsol and the LDA: 20 changes are off by 23%, 24% and 26% of their mean size (mark 50%); the sign is right in 20, 20 and 20 of 20 (mark 80%). That passes. Scored again afterwards, with each polar cell's own permittivity: 20 changes are off by 24%, 26% and 26% of their mean size; the sign is right in 20, 19 and 20 of 20.", "1/ε with doping or alloying, in rutile, perovskites and MgO, where Al in rutile has only a sign, in r²SCAN+rVV10, PBEsol and the LDA: 7 changes are off by 132%, 122% and 136% of their mean size (mark 50%); the sign is right in 8, 5 and 7 of 10 (mark 80%). That misses. Scored again afterwards, with each polar cell's own permittivity: 7 changes are off by 62%, 72% and 63% of their mean size; the sign is right in 8, 6 and 7 of 10.", "Whether a crystal, alloy or strained film is ferroelectric when cold, in r²SCAN+rVV10, PBEsol and the LDA: it's right in 17, 15 and 17 of 19 (mark 80%). That passes.", "SrTiO₃'s permittivity between ±1 MV/cm at room temperature, from a fit that is probably extrapolated, and which of two directions in rutile a field lowers more, in r²SCAN+rVV10, PBEsol and the LDA: 1 value is off by 39%, 54% and 17%, or with signs 39%, 54% and 17% (mark 30%); the sign is right in 1, 1 and 1 of 1 (mark 100%). That misses.", "Undoped oxides' soft modes at room temperature, in r²SCAN+rVV10, PBEsol and the LDA: 11 values are off by a mean 17%, 27% and 15%, or with signs −14%, −27% and −9% (mark 15%). That misses.", "Undoped oxides' lattice constants at room temperature, in r²SCAN+rVV10, PBEsol and the LDA: 12 values are off by a mean 0.2%, 0.3% and 1.2%, or with signs −0.2%, −0.3% and −1.2% (mark 0.5%). That passes.", "Undoped oxides' optical permittivity, which for the first method is PBEsol's on its structure, in r²SCAN+rVV10, PBEsol and the LDA: 7 values are off by a mean 15%, 16% and 15%, or with signs 15%, 16% and 15% (mark 10%). That misses.", "Undoped oxides' gaps, mostly optical ones, in HSE06, the dielectric-dependent hybrid, r²SCAN+rVV10, PBEsol and the LDA: 18 values are off by a mean 8%, 6%, 29%, 42% and 40%, or with signs −2.6%, 3.0%, −29%, −42% and −40% (mark 10%); 11 changes are off by 38%, 20%, 38%, 48% and 43% of their mean size (mark 50%); the sign is right in 10, 11, 10, 9 and 10 of 11 (mark 80%). That passes.", "A ferroelectric cell's permittivity is that of one frozen domain. So a dopant or strain that makes it more polar can lower it here, and yet raise it at room temperature, by bringing the Curie point nearer. No such permittivity has a check against measurements.", "A finer k-mesh moved a soft mode's force constant by up to 0.1 eV/Å² in rutile, anatase and SrTiO₃, which is about 3% of a permittivity of 100, and 30% of one of 1,000. Equivalent axes can differ by as much. Four cases were repeated whole on finer meshes, which moved their gaps by under 1%.", "In the first 63 repeats in Quantum ESPRESSO, with other potentials, PBEsol's 1/ε differed by a median 3%. Soft crystals differed more: KTaO₃'s permittivity was about 330 here and 2,500 there, and BaO's 109 and 75.", "A doped cell is one arrangement, and not an average over them. So the arrangement, and the cell's shape, can decide the sign of a change, and of a trend with the share.", "The learned potential slightly favours polar forms. Of the first 135 cells that were searched again from another seed, two ended lower, by 1 and 4 meV per formula unit. "], "doubts": ["Some of these results are doubtful; see the notes after them."], "static_permittivity_along_a_b_c": {"r²SCAN+rVV10": [45.6, 45.6, 24.2], "PBEsol": [54.1, 54.1, 25.9], "LDA": [45.5, 45.5, 24.0]}, "mean_static_permittivity": {"r²SCAN+rVV10": 38.5, "PBEsol": 44.7, "LDA": 38.3}, "optical_permittivity_along_a_b_c": {"PBEsol on the r²SCAN+rVV10 structure": [4.94, 4.94, 4.85], "PBEsol": [4.93, 4.93, 4.85], "LDA": [4.93, 4.93, 4.87]}, "along b (the most polarisable axis in PBEsol)": {"static_permittivity's_numerical_range": {"r²SCAN+rVV10": [44.4, 46.9], "PBEsol": [52.2, 56.1], "LDA": [44.2, 47.0]}, "permittivity_between_fields_of_±1_MV_per_cm": {"r²SCAN+rVV10": 44.7, "PBEsol": 52.2, "LDA": 44.7}, "polarisation_gained_in_each_field_uC_per_cm2": {"r²SCAN+rVV10": [3.87, 3.87], "PBEsol": [4.53, 4.53], "LDA": [3.87, 3.87]}, "energy_stored_in_each_field_J_per_cm3": {"r²SCAN+rVV10": [1.91, 1.91], "PBEsol": [2.22, 2.22], "LDA": [1.92, 1.92]}}, "soft_mode_along_a_b_c_per_cm": {"r²SCAN+rVV10": [166, 166, 179], "PBEsol": [151, 151, 169], "LDA": [162, 162, 178]}, "its_share_of_the_ions'_permittivity": {"r²SCAN+rVV10": [0.14, 0.14, 0.3], "PBEsol": [0.14, 0.14, 0.32], "LDA": [0.11, 0.11, 0.32]}, "the_cell's_lowest_and_highest_optical_vibration_per_cm": {"PBEsol": [32, 856]}, "gap_eV": {"r²SCAN+rVV10": 1.85, "PBEsol": 1.47, "LDA": 1.46, "HSE06": 3.01, "dielectric-dependent hybrid": 3.32}, "dielectric-dependent_hybrid's_share_of_exact_exchange": 0.204, "space_group": {"r²SCAN+rVV10": "Amm2, whose arrangement is itself polar", "PBEsol": "Amm2, whose arrangement is itself polar", "LDA": "Amm2, whose arrangement is itself polar"}, "a_b_c_A": {"r²SCAN+rVV10": [3.839, 3.839, 28.105], "PBEsol": [3.838, 3.838, 28.032], "LDA": [3.802, 3.802, 27.756]}, "angles_deg": {"r²SCAN+rVV10": [90.0, 90.0, 90.0], "PBEsol": [90.0, 90.0, 90.0], "LDA": [90.0, 90.0, 90.0]}, "volume_per_formula_unit_A3": {"r²SCAN+rVV10": 207.15, "PBEsol": 206.47, "LDA": 200.61}, "mean_polar_shift_of_Ti_along_a_b_c_A": {"r²SCAN+rVV10": [0.0, 0.0, -0.033], "PBEsol": [0.0, 0.0, -0.036], "LDA": [0.0, 0.0, -0.033]}, "polarisation_of_the_ions'_shifts_by_formal_charges_uC_per_cm2": {"r²SCAN+rVV10": 2.4, "PBEsol": 2.6, "LDA": 2.4}, "mean_angle_at_the_anions_that_join_octahedra_deg": {"r²SCAN+rVV10": 172.3, "PBEsol": 172.2, "LDA": 172.3}, "what_explains_them_in_r²SCAN+rVV10": {"by_element": {"Sr": {"mean_bond_A": 2.683, "shortest_bond_A": 2.403, "coordination": 9.9, "largest_shift_A": 0.06, "mean_PBEsol_born_charge_along_a_b_c_e": [2.41, 2.41, 2.7]}, "Ti": {"mean_bond_A": 1.951, "shortest_bond_A": 1.901, "coordination": 5.9, "largest_shift_A": 0.08, "mean_PBEsol_born_charge_along_a_b_c_e": [6.28, 6.28, 5.92]}, "Al": {"mean_bond_A": 1.852, "shortest_bond_A": 1.77, "coordination": 4.9, "largest_shift_A": 0.26, "mean_PBEsol_born_charge_along_a_b_c_e": [3.95, 3.95, 2.27]}, "O": {"largest_shift_A": 0.14, "mean_PBEsol_born_charge_along_a_b_c_e": [-2.75, -2.75, -2.62]}}, "framework's_bonds": {"ideal": 34, "lost": 0, "new": 0}, "cations_on_the_sites_beside_each_anion_vacancy": ["Al Al"], "valence_edge": {"over_the_mean_potential_at_the_oxygen_cores_eV": 122.49, "elements'_shares": {"O": 0.98}}, "conduction_edge": {"over_the_mean_potential_at_the_oxygen_cores_eV": 124.34, "elements'_shares": {"Ti": 0.95}}}, "changes": {"from": "Ruddlesden–Popper Sr₄Ti₃O₁₀, stress-free", "1000 over the mean static permittivity": {"r²SCAN+rVV10": 20.6, "PBEsol": 20.4, "LDA": 19.4, "methods_agree_on_the_sign": "yes"}, "the permittivity between fields of ±1 MV/cm along the most polarisable axis": {"r²SCAN+rVV10": -102.3, "PBEsol": -119.8, "LDA": -90.3, "methods_agree_on_the_sign": "yes"}, "the gap, in eV": {"r²SCAN+rVV10": -0.42, "PBEsol": -0.4, "LDA": -0.42, "HSE06": -0.39, "dielectric-dependent hybrid": -0.13, "methods_agree_on_the_sign": "yes"}}, "r²SCAN+rVV10_structure": {"cell_A": [[3.839, 3.839, 0.0], [3.84, -3.84, 0.0], [-1.92, -1.92, -14.053]], "fractional_positions": {"Sr": "0.2038 0.5000 0.4076; 0.0671 0.5000 0.1342; 0.7031 0.0000 0.4062; 0.2992 0.0000 0.5984; 0.5670 0.0000 0.1339; 0.4314 0.0000 0.8628; 0.7994 0.5000 0.5988; 0.9315 0.5000 0.8629", "Ti": "0.3627 0.5000 0.7254; 0.1401 0.0000 0.2802; 0.6409 0.5000 0.2818; 0.4984 0.5000 0.9968", "Al": "0.8523 0.0000 0.7046; 0.0073 0.0000 0.0147", "O": "0.1050 0.2401 0.7301; 0.1050 0.7599 0.7301; 0.2933 0.5000 0.5866; 0.4303 0.5000 0.8607; 0.3890 0.2512 0.2770; 0.6250 0.2401 0.7301; 0.2096 0.0000 0.4193; 0.7886 0.0000 0.5772; 0.0703 0.0000 0.1406; 0.2358 0.2402 0.9912; 0.3890 0.7488 0.2770; 0.6250 0.7599 0.7301; 0.2358 0.7598 0.9912; 0.8880 0.7488 0.2770; 0.8880 0.2512 0.2770; 0.7097 0.5000 0.4193; 0.5667 0.5000 0.1333; 0.7554 0.7598 0.9912; 0.7554 0.2402 0.9912"}}, "notes_on_the_results": {"doubts": ["In the LDA a vibration is so flat that the space group, and the directions of any tilts or polarisation, aren't settled."]}, "run_times": ["a search with the learned potential PET-MAD (33 atoms): 163 s on 16 vCPUs (Intel Xeon).", "a search with the learned potential PET-MAD (33 atoms): 209 s on 32 vCPUs (Intel Xeon).", "PBEsol relaxation in VASP, 3 runs (33 atoms): 269 to 490 s each on 32 vCPUs (AMD EPYC).", "PBEsol forces on displaced atoms in VASP, 6 runs (33 atoms): 890 to 1,703 s each on 32 vCPUs (AMD EPYC, Intel Xeon).", "r²SCAN+rVV10 relaxation in VASP, 2 runs (33 atoms): 768 to 1,674 s each on 32 vCPUs (AMD EPYC).", "PBEsol permittivity and Born charges by perturbation theory in VASP, 2 runs (33 atoms): 1,345 to 1,651 s each on 32 vCPUs (AMD EPYC).", "r²SCAN+rVV10 forces on displaced atoms in VASP, 5 runs (33 atoms): 478 to 1,468 s each on 32 vCPUs (AMD EPYC, Intel Xeon).", "r²SCAN+rVV10 relaxation under constant forces in VASP (33 atoms): 1,470 s on 32 vCPUs (AMD EPYC).", "r²SCAN+rVV10 levels on a fine mesh in VASP (33 atoms): 439 s on 32 vCPUs (AMD EPYC).", "PBEsol relaxation under constant forces in VASP (33 atoms): 538 s on 32 vCPUs (AMD EPYC).", "PBEsol levels on a fine mesh in VASP, 2 runs (33 atoms): 246 to 286 s each on 32 vCPUs (AMD EPYC).", "LDA relaxation in VASP (33 atoms): 472 s on 32 vCPUs (AMD EPYC).", "LDA forces on displaced atoms in VASP, 3 runs (33 atoms): 356 to 1,073 s each on 32 vCPUs (AMD EPYC, Intel Xeon).", "LDA permittivity and Born charges by perturbation theory in VASP (33 atoms): 1,790 s on 32 vCPUs (AMD EPYC).", "LDA relaxation under constant forces in VASP (33 atoms): 1,148 s on 32 vCPUs (AMD EPYC).", "LDA levels on a fine mesh in VASP (33 atoms): 182 s on 32 vCPUs (Intel Xeon).", "HSE06 single point in VASP (33 atoms): 1,405 s on 32 vCPUs (AMD EPYC).", "dielectric-dependent hybrid single point in VASP (33 atoms): 931 s on 32 vCPUs (AMD EPYC)."]}